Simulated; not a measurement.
{"material": "amorphous Ti₀.₈B₀.₂O₁.₆₃N₀.₁₈ on monolayer WS₂", "family": "amorphous insulators on monolayer channels", "design": {"channel": "WS2", "host": "Ti", "guest": "B", "share": 0.2, "nitrogen": 0.1}, "what": "one cell of amorphous Ti₀.₈B₀.₂O₁.₆₃N₀.₁₈", "formula": "Ti32B8N8O64", "method": "Quenched from the melt with the learned potential PET-MAD, which also gave the vibrations, and relaxed with its cell in r²SCAN (our DFT code). The gap with vibrations is from one snapshot, so its difference from the gap at rest is noisy. A gap is at Γ. It passes over one filled level for every 20 anions, and up to as many empty ones that are spread over fewer than ten atoms. The number of empty levels that are passed over is 1 in r²SCAN, 1 in HSE06, and in dielectric-dependent PBE0 1 at rest and 2 in the snapshot. So those four gaps may not all end on the same level. With 1 empty level passed over in each, and the same filled ones, the gaps would be 3.00, 4.05, 4.64 and 4.15 eV. Our DFT code is version 0.2.0, and VASP is version 6.6.1, in our patched build r10. PET-MAD gives forces in two ways, as the gradient of its energy and by a quicker direct prediction, which needn't agree with it. This cell was quenched with the gradient, and the glasses in the method's own check against measurements with the direct forces. The optical permittivity is from r²SCAN in VASP.", "check_against_measurements": {"summary": "This method failed its check, against 20 barriers for holes by photoemission on MoS₂ and WS₂ of one or more layers. A change of insulator was 1.31 eV off (root mean square), where 0.5 was allowed and predicting no change gives 1.28. The values were 1.0 eV off, and the worst, one each of TiO₂ and ZnO, 2.5 eV. Three changes of channel on silica were 0.95 eV off, against 0.57. Six conduction edges by internal photoemission were from 0.4 eV too low to 1.4 eV too high. These figures are from before hydrogen was tethered to the anions in the melt. The channel's gap, which the barrier for electrons subtracts, is unchecked, as are the density, the permittivity and the bonds.", "properties": {}}, "caveats": ["By our own rule, a cell is partly crystallised if its cations' strongest Bragg peak is over half a perfect crystal's. Glassy ones have 0.15 to 0.4 of it, and some lie between.", "The hybrid's gaps of these glasses can miss those of real films by about 2 eV either way. Silica's is 9.9 eV against a measured 8.9 (Afanas'ev and Stesmans, 2000)."], "quench_ps": 14.1, "partly_crystallised": false, "density_g_cm3": 3.026, "optical_permittivity_zz": 4.326, "gap_ev": {"r2scan": 3.004, "hse06": 4.046, "dielectric_dependent_pbe0": 4.643, "dielectric_dependent_pbe0_with_vibrations": 4.251}, "cations": {"B": {"anions_around": 2.875, "median_bond_angstrom": 1.38}, "Ti": {"anions_around": 5.156, "median_bond_angstrom": 1.921}}, "largest_force_left_ev_angstrom": 0.061, "structure_from_learned_potential": {"lattice_angstrom": [[11.551, 0.0, 0.0], [0.0, 11.551, 0.0], [0.0, 0.0, 11.551]], "sites_fractional": [["B", 0.4095, 0.9658, 0.5553], ["O", 0.3761, 0.9345, 0.1895], ["Ti", 0.1658, 0.3131, 0.7798], ["O", 0.1502, 0.0749, 0.561], ["Ti", 0.4922, 0.2593, 0.191], ["Ti", 0.3942, 0.4934, 0.7549], ["B", 0.2466, 0.1046, 0.6232], ["O", 0.9519, 0.3372, 0.1032], ["O", 0.815, 0.9709, 0.9114], ["N", 0.4105, 0.6021, 0.6241], ["O", 0.9209, 0.5994, 0.1219], ["Ti", 0.6797, 0.3988, 0.3776], ["Ti", 0.9181, 0.0, 0.0308], ["O", 0.951, 0.8441, 0.0476], ["O", 0.1743, 0.3148, 0.943], ["O", 0.3707, 0.2033, 0.2831], ["O", 0.4169, 0.0546, 0.8555], ["Ti", 0.4967, 0.358, 0.9537], ["O", 0.6295, 0.7427, 0.5349], ["B", 0.6347, 0.7906, 0.1134], ["O", 0.04, 0.1868, 0.3409], ["O", 0.7359, 0.5833, 0.6905], ["B", 0.4093, 0.6501, 0.348], ["Ti", 0.6746, 0.7562, 0.3611], ["O", 0.247, 0.4331, 0.73], ["O", 0.8023, 0.1073, 0.3417], ["O", 0.2265, 0.3575, 0.3813], ["O", 0.4268, 0.961, 0.4395], ["O", 0.1891, 0.9499, 0.7968], ["O", 0.4828, 0.5152, 0.9128], ["Ti", 0.13, 0.1648, 0.0414], ["Ti", 0.077, 0.867, 0.7222], ["O", 0.8313, 0.0403, 0.1532], ["O", 0.1654, 0.7939, 0.2113], ["O", 0.8549, 0.6289, 0.8875], ["Ti", 0.7116, 0.4355, 0.7339], ["Ti", 0.1995, 0.2179, 0.3095], ["O", 0.555, 0.1054, 0.2442], ["Ti", 0.9558, 0.6948, 0.9984], ["O", 0.5536, 0.7152, 0.746], ["N", 0.2442, 0.0598, 0.0217], ["O", 0.1927, 0.5259, 0.1564], ["Ti", 0.6103, 0.83, 0.6627], ["B", 0.7625, 0.3258, 0.9111], ["O", 0.5878, 0.7389, 0.0178], ["O", 0.1676, 0.5207, 0.5297], ["B", 0.6586, 0.113, 0.7109], ["Ti", 0.2155, 0.942, 0.1537], ["Ti", 0.9252, 0.4649, 0.2011], ["Ti", 0.9747, 0.7957, 0.4124], ["O", 0.5045, 0.701, 0.3512], ["Ti", 0.2101, 0.6916, 0.1001], ["N", 0.9839, 0.9552, 0.3767], ["O", 0.6661, 0.9101, 0.3516], ["Ti", 0.1719, 0.5029, 0.3724], ["Ti", 0.3945, 0.036, 0.3022], ["Ti", 0.5717, 0.5923, 0.5999], ["O", 0.059, 0.0322, 0.1478], ["Ti", 0.2965, 0.9478, 0.9104], ["O", 0.8284, 0.7379, 0.3979], ["O", 0.9759, 0.6163, 0.6519], ["O", 0.5656, 0.3636, 0.2762], ["O", 0.0278, 0.4689, 0.3171], ["O", 0.7866, 0.3621, 0.618], ["N", 0.0198, 0.8438, 0.5618], ["O", 0.3131, 0.5995, 0.3457], ["O", 0.6417, 0.9097, 0.1222], ["O", 0.4442, 0.8709, 0.6238], ["N", 0.3605, 0.0649, 0.6117], ["O", 0.6545, 0.3705, 0.8884], ["O", 0.6772, 0.7272, 0.205], ["O", 0.0283, 0.2871, 0.7141], ["O", 0.7917, 0.2652, 0.0046], ["O", 0.7227, 0.2605, 0.4421], ["Ti", 0.4566, 0.6827, 0.9481], ["O", 0.0823, 0.678, 0.4121], ["O", 0.244, 0.1885, 0.7132], ["Ti", 0.1049, 0.6549, 0.5717], ["Ti", 0.683, 0.0135, 0.2336], ["O", 0.9851, 0.7883, 0.8138], ["O", 0.881, 0.1494, 0.5293], ["O", 0.9653, 0.0013, 0.6989], ["O", 0.4132, 0.3112, 0.83], ["O", 0.2042, 0.7521, 0.6665], ["O", 0.5566, 0.2436, 0.0486], ["O", 0.3672, 0.6663, 0.0695], ["O", 0.3914, 0.3696, 0.0898], ["O", 0.6488, 0.9925, 0.6951], ["O", 0.3328, 0.6244, 0.8253], ["O", 0.7907, 0.4484, 0.282], ["Ti", 0.364, 0.7363, 0.7121], ["Ti", 0.4183, 0.157, 0.7485], ["O", 0.2317, 0.047, 0.3028], ["N", 0.7738, 0.1425, 0.7451], ["O", 0.8383, 0.3598, 0.8245], ["N", 0.9739, 0.1569, 0.9826], ["Ti", 0.0073, 0.0151, 0.5298], ["O", 0.5555, 0.4523, 0.6933], ["Ti", 0.2326, 0.3939, 0.0814], ["Ti", 0.8161, 0.9782, 0.7611], ["Ti", 0.8639, 0.6824, 0.7443], ["B", 0.91, 0.2528, 0.0294], ["N", 0.1783, 0.2697, 0.1619], ["O", 0.3977, 0.8186, 0.8646], ["O", 0.2353, 0.8431, 0.0202], ["O", 0.1059, 0.6569, 0.9861], ["B", 0.8017, 0.1738, 0.4398], ["O", 0.5679, 0.1844, 0.6977], ["O", 0.7749, 0.8203, 0.7112], ["Ti", 0.8751, 0.2518, 0.6835], ["Ti", 0.9575, 0.0736, 0.2761], ["O", 0.621, 0.514, 0.4695]]}, "structure_after_r2scan": {"lattice_angstrom": [[11.597, -0.216, -0.075], [-0.216, 11.262, 0.032], [-0.075, 0.032, 11.578]], "sites_fractional": [["B", 0.4148, 0.9748, 0.5554], ["O", 0.3724, 0.9311, 0.1866], ["Ti", 0.1635, 0.3075, 0.7794], ["O", 0.1637, 0.0652, 0.5608], ["Ti", 0.5026, 0.2652, 0.194], ["Ti", 0.3935, 0.4959, 0.7604], ["B", 0.2573, 0.1087, 0.6215], ["O", 0.9379, 0.2635, 0.1521], ["O", 0.8167, 0.9559, 0.9046], ["N", 0.4037, 0.6072, 0.6252], ["O", 0.9012, 0.5419, 0.1271], ["Ti", 0.6771, 0.3787, 0.4123], ["Ti", 0.9123, 0.9801, 0.0303], ["O", 0.9285, 0.8189, 0.0656], ["O", 0.1698, 0.3103, 0.9447], ["O", 0.3745, 0.2067, 0.2851], ["O", 0.4208, 0.065, 0.8633], ["Ti", 0.5115, 0.3666, 0.9571], ["O", 0.62, 0.7479, 0.5308], ["B", 0.6356, 0.7883, 0.114], ["O", 0.0537, 0.1659, 0.3724], ["O", 0.7357, 0.59, 0.6841], ["B", 0.4066, 0.6496, 0.3428], ["Ti", 0.6755, 0.7546, 0.361], ["O", 0.2457, 0.4331, 0.7361], ["O", 0.8016, 0.129, 0.3237], ["O", 0.2334, 0.3567, 0.3953], ["O", 0.4285, 0.966, 0.4398], ["O", 0.194, 0.9648, 0.794], ["O", 0.4854, 0.5229, 0.9155], ["Ti", 0.1214, 0.1608, 0.0441], ["Ti", 0.0789, 0.8974, 0.7016], ["O", 0.8272, 0.0326, 0.1452], ["O", 0.1626, 0.7856, 0.2079], ["O", 0.855, 0.6372, 0.8859], ["Ti", 0.7076, 0.4376, 0.7202], ["Ti", 0.2101, 0.218, 0.3142], ["O", 0.5517, 0.1057, 0.2407], ["Ti", 0.9342, 0.6652, 0.0222], ["O", 0.5543, 0.7212, 0.7478], ["N", 0.2405, 0.0635, 0.0241], ["O", 0.201, 0.5224, 0.1374], ["Ti", 0.6096, 0.8369, 0.6613], ["B", 0.7781, 0.345, 0.8996], ["O", 0.5935, 0.735, 0.0165], ["O", 0.1618, 0.5242, 0.5409], ["B", 0.6699, 0.1177, 0.7222], ["Ti", 0.2139, 0.9398, 0.1536], ["Ti", 0.9176, 0.4189, 0.2243], ["Ti", 0.9703, 0.7961, 0.4049], ["O", 0.5041, 0.6993, 0.3409], ["Ti", 0.2038, 0.6913, 0.0908], ["N", 0.9609, 0.9592, 0.3614], ["O", 0.6743, 0.9141, 0.3501], ["Ti", 0.1719, 0.502, 0.3886], ["Ti", 0.3957, 0.0359, 0.3002], ["Ti", 0.5636, 0.5969, 0.5985], ["O", 0.0553, 0.0257, 0.1475], ["Ti", 0.2959, 0.9556, 0.9105], ["O", 0.8229, 0.7294, 0.4049], ["O", 0.9763, 0.6238, 0.6567], ["O", 0.5766, 0.364, 0.2888], ["O", 0.0383, 0.4495, 0.3132], ["O", 0.7752, 0.3647, 0.5978], ["N", 0.0248, 0.8504, 0.5448], ["O", 0.3072, 0.6005, 0.3461], ["O", 0.6325, 0.9102, 0.1232], ["O", 0.4455, 0.8785, 0.6249], ["N", 0.3729, 0.0782, 0.6106], ["O", 0.668, 0.3856, 0.8846], ["O", 0.6832, 0.7265, 0.2047], ["O", 0.0312, 0.288, 0.7001], ["O", 0.8152, 0.295, 0.9973], ["O", 0.6849, 0.2193, 0.4569], ["Ti", 0.4548, 0.6916, 0.9487], ["O", 0.0747, 0.671, 0.4089], ["O", 0.2504, 0.1922, 0.7124], ["Ti", 0.1, 0.6669, 0.57], ["Ti", 0.6818, 0.0173, 0.2298], ["O", 0.973, 0.8277, 0.7899], ["O", 0.8743, 0.1552, 0.5165], ["O", 0.9712, 0.0231, 0.6719], ["O", 0.4192, 0.3174, 0.836], ["O", 0.2044, 0.7651, 0.6609], ["O", 0.5787, 0.2604, 0.0571], ["O", 0.3652, 0.6769, 0.0678], ["O", 0.4017, 0.3662, 0.0893], ["O", 0.6542, 0.9959, 0.7075], ["O", 0.3313, 0.6279, 0.8278], ["O", 0.8048, 0.4121, 0.3328], ["Ti", 0.3591, 0.7431, 0.7118], ["Ti", 0.428, 0.1658, 0.7528], ["O", 0.2333, 0.0418, 0.3002], ["N", 0.7897, 0.1447, 0.7434], ["O", 0.843, 0.372, 0.8031], ["N", 0.9678, 0.1434, 0.9766], ["Ti", 0.013, 0.0389, 0.5022], ["O", 0.5492, 0.4563, 0.6968], ["Ti", 0.2426, 0.3876, 0.0781], ["Ti", 0.8321, 0.974, 0.7542], ["Ti", 0.866, 0.6924, 0.7413], ["B", 0.9068, 0.2318, 0.0375], ["N", 0.176, 0.2686, 0.1683], ["O", 0.3965, 0.828, 0.8651], ["O", 0.2248, 0.8431, 0.0137], ["O", 0.0818, 0.6506, 0.9915], ["B", 0.7862, 0.1676, 0.4345], ["O", 0.5832, 0.1936, 0.7178], ["O", 0.7763, 0.8245, 0.6911], ["Ti", 0.8762, 0.2577, 0.6664], ["Ti", 0.9561, 0.0881, 0.266], ["O", 0.6113, 0.5087, 0.4768]]}, "run_times": ["r²SCAN and HSE06 on the channel in our DFT code, 2 runs (3 to 12 atoms): 22 to 28 s each on 16 vCPUs (AMD EPYC, Intel Xeon).", "melt and quench of the film with PET-MAD, 16 runs (138 atoms): 1,077 to 2,976 s each on 4 vCPUs (AMD EPYC, Intel Xeon).", "relaxation of the sheet on the film with PET-MAD and D3, 16 runs (174 atoms): 330 to 951 s each on 4 vCPUs (AMD EPYC, Intel Xeon).", "r²SCAN+rVV10 relaxation of the stack in our DFT code, 16 runs (174 atoms): 72 to 234 s each on 16 vCPUs (AMD EPYC, Intel Xeon).", "melt, quench and vibrations of the glass with PET-MAD, on its energy's gradient, 6 runs (112 atoms): 3,371 to 3,524 s each on 4 vCPUs (AMD EPYC).", "r²SCAN relaxation of the glass in our DFT code, 6 runs (112 atoms): 253 to 934 s each on 16 vCPUs (AMD EPYC, Intel Xeon).", "levels of the glass in our DFT code, once with HSE06 and twice with dielectric-dependent PBE0, 6 runs (112 atoms): 354 to 699 s each on 16 vCPUs (AMD EPYC, Intel Xeon)."]}